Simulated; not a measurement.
{"formula": "Y2MgAu4Al3", "space_group": "P-4m2", "property": "Mössbauer parameters", "of": {"nucleus": "197Au"}, "method": {"name": "r²SCAN", "program": "dft", "known_error": "Those of linear gold(I) were 11 to 38% too small, and those of square-planar gold(III) up to 1.9 mm/s off, most of all where the measured one is near zero."}, "notes": ["Spin–orbit coupling is left out, which can move the gradients at and beside Au. In our tests it moved some heavy elements' by next to nothing, and Bi's in Bi₂Se₃ by over half.", "The line was fitted to shifts from −1.47 to +2.45 mm/s, so one outside that range may be further off."], "structure": {"cell": {"a": 4.355, "c": 10.536}, "sites": [["Y", "2g", 0, 0.5, 0.2568], ["Mg", "1a", 0, 0, 0], ["Au", "1c", 0.5, 0.5, 0.5], ["Au", "1d", 0, 0, 0.5], ["Au", "2g", 0, 0.5, 0.8607], ["Al", "1b", 0.5, 0.5, 0], ["Al", "2g", 0, 0.5, 0.6289]], "relaxed_in": "r²SCAN", "starting_structure": "a calculated one from the Alexandria database"}, "values": {"sites": {"Au1": {"isomer_shift_mm_per_s": null, "quadrupole_splitting_mm_per_s": -1.12, "Vzz_1e21_V_per_m2": -10.6, "asymmetry": 0, "Vzz_axis": "along c"}, "Au2": {"isomer_shift_mm_per_s": null, "quadrupole_splitting_mm_per_s": -0.88, "Vzz_1e21_V_per_m2": -8.33, "asymmetry": 0, "Vzz_axis": "along c"}, "Au3": {"isomer_shift_mm_per_s": null, "quadrupole_splitting_mm_per_s": -1.52, "Vzz_1e21_V_per_m2": -14.1, "asymmetry": 0.31, "Vzz_axis": "at right angles to c"}}}, "ground_state": {"method": "r²SCAN", "program": "dft", "energy_above_hull_meV_per_atom": 44, "magnetic_order": "none"}, "notes_on_the_results": {"notes": ["The parameters are for atoms at rest. Velocities are for the γ ray of 77.3 keV. The splitting has the sign of eQVzz, for the ground level's tabulated quadrupole moment Q of +547 mb (Stone, IAEA, INDC(NDS)-0833, 2021). A site's number counts its element's sites in the structure's order.", "At Au1 the isomer shift comes out as +4.02 mm/s.", "At Au2 the isomer shift comes out as +4.04 mm/s.", "At Au3 the isomer shift comes out as +5.74 mm/s.", "By Löwdin's projections in the DFT code, Au1's d orbitals hold 9.60 electrons, and dxy + dx²−y² − (dxz + dyz)/2 − dz² is +0.02, with z along the axis of Vzz; Au2's d orbitals hold 9.60 electrons, and dxy + dx²−y² − (dxz + dyz)/2 − dz² is +0.02, with z along the axis of Vzz; Au3's d orbitals hold 9.62 electrons, and dxy + dx²−y² − (dxz + dyz)/2 − dz² is +0.02, with z along the axis of Vzz. These counts move charge from anions to cations, so they compare only between sites with like neighbours, and to about 0.03 electron. A positive imbalance makes Vzz more positive, but uneven p orbitals, which aren't counted, often outweigh it.", "The isomer shift is against a source in Pt, from the density at the nucleus by a straight line that is fitted to the measured shifts of 12 sites. It misses those by nearly a fifth of their range, so the shift isn't given as a value."]}, "run_times": {"this_property": ["r²SCAN single point with electric field gradients (10 atoms, 1,960 k-points): 2.8 min on 4 vCPUs (Intel Xeon).", "r²SCAN single point with electric field gradients on a coarser k-mesh as a check (10 atoms, 968 k-points): 90 s on 4 vCPUs (Intel Xeon).", "r²SCAN single point (10 atoms, 432 k-points): 29 s on 4 vCPUs (AMD EPYC).", "Together these used 19 vCPU-minutes."]}}